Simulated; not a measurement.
{"formula": "Mg2C", "space_group": "Fm-3m", "property": "large polarons", "method": {"name": "r²SCAN, by Fröhlich's model and Feynman's solution of it, from the band masses, the Born charges and the vibrations at Γ", "program": "dft", "known_error": "In our tests on six simple semiconductors and halides, the electrons' coupling lay within 20% of the value that follows from measurements in five (listed by Devreese, arXiv:cond-mat/0004497) and was half of it in CuCl (whose measured phonon we took from memory), and holes, edges of d or f bands and compounds of Pb, Bi or Po weren't tested."}, "notes": ["Masses are in electron masses, at the polar phonons' energy from each band edge, and α is the Fröhlich coupling. The model leaves out short-range forces, which can trap a carrier whatever its α.", "The remaining notes are on the crystal's structure and ground state.", "The gap in r²SCAN is typically 20 to 30% too narrow, by our tests."], "caution": "Some of these results are doubtful; see the notes after them.", "structure": {"cell": {"a": 5.422}, "sites": [["Mg", "8c", 0.25, 0.25, 0.25], ["C", "4a", 0, 0, 0]], "relaxed_in": "r²SCAN", "starting_structure": "a calculated one from the Materials Cloud three-dimensional crystals database, as copied in the data set Massive Atomic Diversity"}, "values": {"electron_frohlich_coupling": 0.459, "electron_polaron_binding_meV": 33, "electron_polaron_mass_m_e": 0.3, "hole_frohlich_coupling": 1.04, "hole_polaron_binding_meV": 76, "hole_polaron_mass_m_e": 1.2, "mean_longitudinal_polar_phonon_meV": 72}, "ground_state": {"method": "r²SCAN", "program": "dft", "energy_above_hull_meV_per_atom": 161, "magnetic_order": "none"}, "notes_on_the_results": {"notes": ["ε∞ is 7.76 and ε₀ is 15.1, and 1/ε∞ − 1/ε₀, as a mean over directions, is 0.0629. The longitudinal polar modes that screen most lie at about 72 meV.", "Electrons, at X: the conductivity mass is 0.28, and α uses ⟨√m⟩² = 0.28. Summed over the polar modes, α is 0.46, and with a mean phonon of 72 meV the length √(ħ/2mω) is 13.7 Å. The polaron is bound by 33.2 meV, and its mass is 0.30.", "Holes, at Γ: the conductivity mass is 0.96, and α uses ⟨√m⟩² = 1.4, over 3 bands. Summed over the polar modes, α is 1.04, and with a mean phonon of 72 meV the length √(ħ/2mω) is 6.1 Å. The polaron is bound by 75.8 meV, and its mass is 1.2. By direction and band, the masses run from about 0.14 to 22 or more, so one mass stands for them only roughly. Many carriers would lie further from the edge than the band was followed, so the conductivity mass and the polaron's mass are rough. The band is no ellipsoid, and by a rough estimate its warping could change the polaron's mass by a tenth to a fifth.", "Each band within 0.12 eV of an edge is calculated out to 0.4 Å⁻¹ from it, and interpolated smoothly between the calculated directions. The conductivity mass is from the carriers' mean squared speed in those bands, by Boltzmann's weights. Their kT is set to two fifths of the phonons' energy, so that a parabolic band's current would be carried at that energy.", "For the coupling and the range of masses, a band is taken as a parabola in each direction, which understates α and the polaron's mass where it flattens further out. Where it doesn't reach the phonons' energy, the parabola is fitted where it comes nearest to that, and is rough. In the coupling, a split-off band counts by its Boltzmann factor at 300 K, or is left out if it's over 0.04 eV away and flat in some direction. A polaron's mass is the conductivity mass times the factor that Feynman's whole solution gives for the ellipsoid that best fits its band.", "With so narrow a calculated gap, ε∞ and a light band's mass can be far off, and the polarons' values with them."]}, "run_times": {"this_property": ["r²SCAN DFPT Γ-point phonons, permittivity and Born charges with their ground state (3 atoms, 7×7×7 k-mesh, 8×8×8 k-mesh for the field's response in a reduced basis): 17 s on 4 vCPUs (AMD EPYC).", "r²SCAN single point with band energies, 2 runs (3 atoms, 6×6×6 k-mesh): 1 s (bands at 56 k-points) and 1 s (bands at 49 k-points) on 4 vCPUs (AMD EPYC).", "Together these used 76 vCPU-seconds."]}}